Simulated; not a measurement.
{"series": "the dangling bond left at site 106 in a stack of SiO₂ on Si(001) (model 3), and in stacks of the same bonding, by the stack's biaxial strain", "what_changes": "the stack's biaxial strain", "about": "These values are gathered from the members' own records, and the series may have further members that aren't given here. A pair of members is compared in the methods that have both. The methods disagree on it if two put it in opposite orders, each by more than any stated margin, and it's otherwise too close to tell if one is within that margin. Signs are counted likewise. A percentage is null where the mean size is within the margin. Agreement between methods doesn't show that they're right.", "quantities": [{"quantity": "the level +1/0, in eV over the valence edge that each member names", "methods_and_checks": [{"for": ["-1.5%: a dangling bond on Si, backed by three Si (a centre of the Pb family), 0.9 Å into the Si from interface 1, squeezed Si(001) under SiO₂ (at H106), from the valence edge of Si"], "about": "Plane-wave PAW DFT, with waves that fade out about a cutoff of 510 eV and end at 561, the one k-point (¼, ¼, ¼) and 0.01 eV of Gaussian smearing. The meta-GGA r²SCAN and the screened hybrid HSE06 each relaxed all the atoms, at a fixed lattice. Each cell is a periodic stack of 200 to 350 atoms or so, and a charge's images are corrected for in a model of layered dielectrics. Each charge has the lowest form that a search found near that site with the charge kept at the defect. Where a level lies outside the stack's gap, one of its charges is only metastable, and may lie several eV over a form that gives its carrier to the bands. A layer's band edges are calculated apart, in the same functional on a k-mesh, and lined up by the potential at its inner atoms. They are the bulk material's, and lack a thin layer's confinement, though a monolayer's are those of the lone sheet. A crystal's have r²SCAN's shift from spin–orbit coupling, which nothing else has, and a glass's lie in the tails of its bands. Against 10 measured levels of dangling bonds at Si and SiC under SiO₂, HSE06 was 0.58 eV off on average (28% of the gap). That failed our check, as it did no better between like cases than predicting no change. On Si its +1/0 levels were on average 0.31 eV too low (28%), and its 0/−1 levels 0.13 eV too high (12%). On SiC those of a C adatom over a second-layer C, which may not be the measured centre, were 2.01 eV too high (62%). Against 46 measured levels of main-group defects in bulk crystals, placed in the middle of such stacks' channels, HSE06 gave a value for 43, and was 0.13 eV off on average (7% of the gap). That missed our marks, but beat predicting no change between like cases. Against 24 measured levels of transition metals placed likewise, HSE06 was 0.18 eV off on average (13% of the gap). That passed our check. Against 9 measured levels in insulators, which are less surely assigned, HSE06 gave a value for 7, and was 0.54 eV off on average (8% of the insulator's calculated gap), mostly too low. That missed our marks, but beat predicting no change between like cases. Against 36 measured valence offsets at insulators, HSE06 was 0.73 eV off on average (36% of their size), mostly too low. That missed our marks, but beat predicting no change between like cases. HSE06's isotropic hyperfine couplings were a median of 22% from 9 measured ones. That missed our marks, but beat predicting no change between like cases. On SiO₂ on squeezed Si(001): The disorder of so small a cell leaves a built-in field of about 0.5 V/nm in the film, in HSE06, which shifts its levels with depth."}, {"for": ["0%: a dangling bond on Si, backed by three Si (a centre of the Pb family), 0.9 Å into the Si from interface 1, Si(001) under SiO₂ (at H106), from the valence edge of Si"], "about": "Plane-wave PAW DFT, with waves that fade out about a cutoff of 510 eV and end at 561, the one k-point (¼, ¼, ¼) and 0.01 eV of Gaussian smearing. The meta-GGA r²SCAN and the screened hybrid HSE06 each relaxed all the atoms, at a fixed lattice. Each cell is a periodic stack of 200 to 350 atoms or so, and a charge's images are corrected for in a model of layered dielectrics. Each charge has the lowest form that a search found near that site with the charge kept at the defect. Where a level lies outside the stack's gap, one of its charges is only metastable, and may lie several eV over a form that gives its carrier to the bands. A layer's band edges are calculated apart, in the same functional on a k-mesh, and lined up by the potential at its inner atoms. They are the bulk material's, and lack a thin layer's confinement, though a monolayer's are those of the lone sheet. A crystal's have r²SCAN's shift from spin–orbit coupling, which nothing else has, and a glass's lie in the tails of its bands. Against 10 measured levels of dangling bonds at Si and SiC under SiO₂, HSE06 was 0.58 eV off on average (28% of the gap). That failed our check, as it did no better between like cases than predicting no change. On Si its +1/0 levels were on average 0.31 eV too low (28%), and its 0/−1 levels 0.13 eV too high (12%). On SiC those of a C adatom over a second-layer C, which may not be the measured centre, were 2.01 eV too high (62%). Against 46 measured levels of main-group defects in bulk crystals, placed in the middle of such stacks' channels, HSE06 gave a value for 43, and was 0.13 eV off on average (7% of the gap). That missed our marks, but beat predicting no change between like cases. Against 24 measured levels of transition metals placed likewise, HSE06 was 0.18 eV off on average (13% of the gap). That passed our check. Against 9 measured levels in insulators, which are less surely assigned, HSE06 gave a value for 7, and was 0.54 eV off on average (8% of the insulator's calculated gap), mostly too low. That missed our marks, but beat predicting no change between like cases. Against 36 measured valence offsets at insulators, HSE06 was 0.73 eV off on average (36% of their size), mostly too low. That missed our marks, but beat predicting no change between like cases. HSE06's isotropic hyperfine couplings were a median of 22% from 9 measured ones. That missed our marks, but beat predicting no change between like cases. On SiO₂ on Si(001) (model 3): The disorder of so small a cell leaves a built-in field of about 0.5 V/nm in the film, in HSE06, which shifts its levels with depth."}, {"for": ["+1.5%: a dangling bond on Si, backed by three Si (a centre of the Pb family), 0.9 Å into the Si from interface 1, stretched Si(001) under SiO₂ (at H106), from the valence edge of Si"], "about": "Plane-wave PAW DFT, with waves that fade out about a cutoff of 510 eV and end at 561, the one k-point (¼, ¼, ¼) and 0.01 eV of Gaussian smearing. The meta-GGA r²SCAN and the screened hybrid HSE06 each relaxed all the atoms, at a fixed lattice. Each cell is a periodic stack of 200 to 350 atoms or so, and a charge's images are corrected for in a model of layered dielectrics. Each charge has the lowest form that a search found near that site with the charge kept at the defect. Where a level lies outside the stack's gap, one of its charges is only metastable, and may lie several eV over a form that gives its carrier to the bands. A layer's band edges are calculated apart, in the same functional on a k-mesh, and lined up by the potential at its inner atoms. They are the bulk material's, and lack a thin layer's confinement, though a monolayer's are those of the lone sheet. A crystal's have r²SCAN's shift from spin–orbit coupling, which nothing else has, and a glass's lie in the tails of its bands. Against 10 measured levels of dangling bonds at Si and SiC under SiO₂, HSE06 was 0.58 eV off on average (28% of the gap). That failed our check, as it did no better between like cases than predicting no change. On Si its +1/0 levels were on average 0.31 eV too low (28%), and its 0/−1 levels 0.13 eV too high (12%). On SiC those of a C adatom over a second-layer C, which may not be the measured centre, were 2.01 eV too high (62%). Against 46 measured levels of main-group defects in bulk crystals, placed in the middle of such stacks' channels, HSE06 gave a value for 43, and was 0.13 eV off on average (7% of the gap). That missed our marks, but beat predicting no change between like cases. Against 24 measured levels of transition metals placed likewise, HSE06 was 0.18 eV off on average (13% of the gap). That passed our check. Against 9 measured levels in insulators, which are less surely assigned, HSE06 gave a value for 7, and was 0.54 eV off on average (8% of the insulator's calculated gap), mostly too low. That missed our marks, but beat predicting no change between like cases. Against 36 measured valence offsets at insulators, HSE06 was 0.73 eV off on average (36% of their size), mostly too low. That missed our marks, but beat predicting no change between like cases. HSE06's isotropic hyperfine couplings were a median of 22% from 9 measured ones. That missed our marks, but beat predicting no change between like cases. On SiO₂ on stretched Si(001): The disorder of so small a cell leaves a built-in field of about 0.5 V/nm in the film, in HSE06, which shifts its levels with depth."}], "members": [{"member": "-1.5%: a dangling bond on Si, backed by three Si (a centre of the Pb family), 0.9 Å into the Si from interface 1, squeezed Si(001) under SiO₂ (at H106), from the valence edge of Si", "HSE06": -0.09, "HISS": -0.01, "TASK": -0.35}, {"member": "0%: a dangling bond on Si, backed by three Si (a centre of the Pb family), 0.9 Å into the Si from interface 1, Si(001) under SiO₂ (at H106), from the valence edge of Si", "HSE06": -0.01, "HISS": 0.08, "TASK": -0.31, "r²SCAN": -0.15}, {"member": "+1.5%: a dangling bond on Si, backed by three Si (a centre of the Pb family), 0.9 Å into the Si from interface 1, stretched Si(001) under SiO₂ (at H106), from the valence edge of Si", "HSE06": -0.1, "HISS": -0.02, "TASK": -0.44, "r²SCAN": -0.3}], "agreement": {"margin": 0.05, "HISS against HSE06": {"on_each_member's_sign": {"agree": 0, "disagree": 0, "too_close_to_tell": 3}, "on_each_pair's_order": {"agree": 2, "disagree": 0, "too_close_to_tell": 1}, "mean_difference": 0.0833, "mean_absolute_difference_as_percent_of_the_mean_size": 125.0, "mean_absolute_difference_in_changes_between_members_as_percent_of_their_mean_size": 11.1}, "TASK against HSE06": {"on_each_member's_sign": {"agree": 2, "disagree": 0, "too_close_to_tell": 1}, "on_each_pair's_order": {"agree": 1, "disagree": 0, "too_close_to_tell": 2}, "mean_difference": -0.3, "mean_absolute_difference_as_percent_of_the_mean_size": 450.0, "mean_absolute_difference_in_changes_between_members_as_percent_of_their_mean_size": 88.9}, "r²SCAN against HSE06": {"on_each_member's_sign": {"agree": 1, "disagree": 0, "too_close_to_tell": 1}, "on_each_pair's_order": {"agree": 1, "disagree": 0}, "mean_difference": -0.17, "mean_absolute_difference_as_percent_of_the_mean_size": 309.1, "mean_absolute_difference_in_changes_between_members_as_percent_of_their_mean_size": 66.7}}}, {"quantity": "the level 0/−1, in eV over the valence edge that each member names", "methods_and_checks": [{"for": ["-1.5%: a dangling bond on Si, backed by three Si (a centre of the Pb family), 0.9 Å into the Si from interface 1, squeezed Si(001) under SiO₂ (at H106), from the valence edge of Si"], "about": "Plane-wave PAW DFT, with waves that fade out about a cutoff of 510 eV and end at 561, the one k-point (¼, ¼, ¼) and 0.01 eV of Gaussian smearing. The meta-GGA r²SCAN and the screened hybrid HSE06 each relaxed all the atoms, at a fixed lattice. Each cell is a periodic stack of 200 to 350 atoms or so, and a charge's images are corrected for in a model of layered dielectrics. Each charge has the lowest form that a search found near that site with the charge kept at the defect. Where a level lies outside the stack's gap, one of its charges is only metastable, and may lie several eV over a form that gives its carrier to the bands. A layer's band edges are calculated apart, in the same functional on a k-mesh, and lined up by the potential at its inner atoms. They are the bulk material's, and lack a thin layer's confinement, though a monolayer's are those of the lone sheet. A crystal's have r²SCAN's shift from spin–orbit coupling, which nothing else has, and a glass's lie in the tails of its bands. Against 10 measured levels of dangling bonds at Si and SiC under SiO₂, HSE06 was 0.58 eV off on average (28% of the gap). That failed our check, as it did no better between like cases than predicting no change. On Si its +1/0 levels were on average 0.31 eV too low (28%), and its 0/−1 levels 0.13 eV too high (12%). On SiC those of a C adatom over a second-layer C, which may not be the measured centre, were 2.01 eV too high (62%). Against 46 measured levels of main-group defects in bulk crystals, placed in the middle of such stacks' channels, HSE06 gave a value for 43, and was 0.13 eV off on average (7% of the gap). That missed our marks, but beat predicting no change between like cases. Against 24 measured levels of transition metals placed likewise, HSE06 was 0.18 eV off on average (13% of the gap). That passed our check. Against 9 measured levels in insulators, which are less surely assigned, HSE06 gave a value for 7, and was 0.54 eV off on average (8% of the insulator's calculated gap), mostly too low. That missed our marks, but beat predicting no change between like cases. Against 36 measured valence offsets at insulators, HSE06 was 0.73 eV off on average (36% of their size), mostly too low. That missed our marks, but beat predicting no change between like cases. HSE06's isotropic hyperfine couplings were a median of 22% from 9 measured ones. That missed our marks, but beat predicting no change between like cases. On SiO₂ on squeezed Si(001): The disorder of so small a cell leaves a built-in field of about 0.5 V/nm in the film, in HSE06, which shifts its levels with depth."}, {"for": ["0%: a dangling bond on Si, backed by three Si (a centre of the Pb family), 0.9 Å into the Si from interface 1, Si(001) under SiO₂ (at H106), from the valence edge of Si"], "about": "Plane-wave PAW DFT, with waves that fade out about a cutoff of 510 eV and end at 561, the one k-point (¼, ¼, ¼) and 0.01 eV of Gaussian smearing. The meta-GGA r²SCAN and the screened hybrid HSE06 each relaxed all the atoms, at a fixed lattice. Each cell is a periodic stack of 200 to 350 atoms or so, and a charge's images are corrected for in a model of layered dielectrics. Each charge has the lowest form that a search found near that site with the charge kept at the defect. Where a level lies outside the stack's gap, one of its charges is only metastable, and may lie several eV over a form that gives its carrier to the bands. A layer's band edges are calculated apart, in the same functional on a k-mesh, and lined up by the potential at its inner atoms. They are the bulk material's, and lack a thin layer's confinement, though a monolayer's are those of the lone sheet. A crystal's have r²SCAN's shift from spin–orbit coupling, which nothing else has, and a glass's lie in the tails of its bands. Against 10 measured levels of dangling bonds at Si and SiC under SiO₂, HSE06 was 0.58 eV off on average (28% of the gap). That failed our check, as it did no better between like cases than predicting no change. On Si its +1/0 levels were on average 0.31 eV too low (28%), and its 0/−1 levels 0.13 eV too high (12%). On SiC those of a C adatom over a second-layer C, which may not be the measured centre, were 2.01 eV too high (62%). Against 46 measured levels of main-group defects in bulk crystals, placed in the middle of such stacks' channels, HSE06 gave a value for 43, and was 0.13 eV off on average (7% of the gap). That missed our marks, but beat predicting no change between like cases. Against 24 measured levels of transition metals placed likewise, HSE06 was 0.18 eV off on average (13% of the gap). That passed our check. Against 9 measured levels in insulators, which are less surely assigned, HSE06 gave a value for 7, and was 0.54 eV off on average (8% of the insulator's calculated gap), mostly too low. That missed our marks, but beat predicting no change between like cases. Against 36 measured valence offsets at insulators, HSE06 was 0.73 eV off on average (36% of their size), mostly too low. That missed our marks, but beat predicting no change between like cases. HSE06's isotropic hyperfine couplings were a median of 22% from 9 measured ones. That missed our marks, but beat predicting no change between like cases. On SiO₂ on Si(001) (model 3): The disorder of so small a cell leaves a built-in field of about 0.5 V/nm in the film, in HSE06, which shifts its levels with depth."}, {"for": ["+1.5%: a dangling bond on Si, backed by three Si (a centre of the Pb family), 0.9 Å into the Si from interface 1, stretched Si(001) under SiO₂ (at H106), from the valence edge of Si"], "about": "Plane-wave PAW DFT, with waves that fade out about a cutoff of 510 eV and end at 561, the one k-point (¼, ¼, ¼) and 0.01 eV of Gaussian smearing. The meta-GGA r²SCAN and the screened hybrid HSE06 each relaxed all the atoms, at a fixed lattice. Each cell is a periodic stack of 200 to 350 atoms or so, and a charge's images are corrected for in a model of layered dielectrics. Each charge has the lowest form that a search found near that site with the charge kept at the defect. Where a level lies outside the stack's gap, one of its charges is only metastable, and may lie several eV over a form that gives its carrier to the bands. A layer's band edges are calculated apart, in the same functional on a k-mesh, and lined up by the potential at its inner atoms. They are the bulk material's, and lack a thin layer's confinement, though a monolayer's are those of the lone sheet. A crystal's have r²SCAN's shift from spin–orbit coupling, which nothing else has, and a glass's lie in the tails of its bands. Against 10 measured levels of dangling bonds at Si and SiC under SiO₂, HSE06 was 0.58 eV off on average (28% of the gap). That failed our check, as it did no better between like cases than predicting no change. On Si its +1/0 levels were on average 0.31 eV too low (28%), and its 0/−1 levels 0.13 eV too high (12%). On SiC those of a C adatom over a second-layer C, which may not be the measured centre, were 2.01 eV too high (62%). Against 46 measured levels of main-group defects in bulk crystals, placed in the middle of such stacks' channels, HSE06 gave a value for 43, and was 0.13 eV off on average (7% of the gap). That missed our marks, but beat predicting no change between like cases. Against 24 measured levels of transition metals placed likewise, HSE06 was 0.18 eV off on average (13% of the gap). That passed our check. Against 9 measured levels in insulators, which are less surely assigned, HSE06 gave a value for 7, and was 0.54 eV off on average (8% of the insulator's calculated gap), mostly too low. That missed our marks, but beat predicting no change between like cases. Against 36 measured valence offsets at insulators, HSE06 was 0.73 eV off on average (36% of their size), mostly too low. That missed our marks, but beat predicting no change between like cases. HSE06's isotropic hyperfine couplings were a median of 22% from 9 measured ones. That missed our marks, but beat predicting no change between like cases. On SiO₂ on stretched Si(001): The disorder of so small a cell leaves a built-in field of about 0.5 V/nm in the film, in HSE06, which shifts its levels with depth."}], "members": [{"member": "-1.5%: a dangling bond on Si, backed by three Si (a centre of the Pb family), 0.9 Å into the Si from interface 1, squeezed Si(001) under SiO₂ (at H106), from the valence edge of Si", "HSE06": 0.72, "HISS": 1.06, "TASK": 0.45, "r²SCAN": 0.46}, {"member": "0%: a dangling bond on Si, backed by three Si (a centre of the Pb family), 0.9 Å into the Si from interface 1, Si(001) under SiO₂ (at H106), from the valence edge of Si", "HSE06": 0.85, "HISS": 1.19, "TASK": 0.57, "r²SCAN": 0.59}, {"member": "+1.5%: a dangling bond on Si, backed by three Si (a centre of the Pb family), 0.9 Å into the Si from interface 1, stretched Si(001) under SiO₂ (at H106), from the valence edge of Si", "HSE06": 0.8, "HISS": 1.14, "TASK": 0.5, "r²SCAN": 0.54}], "agreement": {"margin": 0.05, "HISS against HSE06": {"on_each_member's_sign": {"agree": 3, "disagree": 0}, "on_each_pair's_order": {"agree": 2, "disagree": 0, "too_close_to_tell": 1}, "mean_difference": 0.34, "mean_absolute_difference_as_percent_of_the_mean_size": 43.0, "mean_absolute_difference_in_changes_between_members_as_percent_of_their_mean_size": 0.0}, "TASK against HSE06": {"on_each_member's_sign": {"agree": 3, "disagree": 0}, "on_each_pair's_order": {"agree": 1, "disagree": 0, "too_close_to_tell": 2}, "mean_difference": -0.283, "mean_absolute_difference_as_percent_of_the_mean_size": 35.9, "mean_absolute_difference_in_changes_between_members_as_percent_of_their_mean_size": 23.1}, "r²SCAN against HSE06": {"on_each_member's_sign": {"agree": 3, "disagree": 0}, "on_each_pair's_order": {"agree": 2, "disagree": 0, "too_close_to_tell": 1}, "mean_difference": -0.26, "mean_absolute_difference_as_percent_of_the_mean_size": 32.9, "mean_absolute_difference_in_changes_between_members_as_percent_of_their_mean_size": 0.0}}}, {"quantity": "the formation energy of charge +1, in eV, from the site with its H, with atoms exchanged with their elements and the Fermi level at the valence edge that each member names", "methods_and_checks": [{"for": ["-1.5%: a dangling bond on Si, backed by three Si (a centre of the Pb family), 0.9 Å into the Si from interface 1, squeezed Si(001) under SiO₂ (at H106), from the valence edge of Si"], "about": "Plane-wave PAW DFT, with waves that fade out about a cutoff of 510 eV and end at 561, the one k-point (¼, ¼, ¼) and 0.01 eV of Gaussian smearing. The meta-GGA r²SCAN and the screened hybrid HSE06 each relaxed all the atoms, at a fixed lattice. Each cell is a periodic stack of 200 to 350 atoms or so, and a charge's images are corrected for in a model of layered dielectrics. Each charge has the lowest form that a search found near that site with the charge kept at the defect. Where a level lies outside the stack's gap, one of its charges is only metastable, and may lie several eV over a form that gives its carrier to the bands. A layer's band edges are calculated apart, in the same functional on a k-mesh, and lined up by the potential at its inner atoms. They are the bulk material's, and lack a thin layer's confinement, though a monolayer's are those of the lone sheet. A crystal's have r²SCAN's shift from spin–orbit coupling, which nothing else has, and a glass's lie in the tails of its bands. Against 10 measured levels of dangling bonds at Si and SiC under SiO₂, HSE06 was 0.58 eV off on average (28% of the gap). That failed our check, as it did no better between like cases than predicting no change. On Si its +1/0 levels were on average 0.31 eV too low (28%), and its 0/−1 levels 0.13 eV too high (12%). On SiC those of a C adatom over a second-layer C, which may not be the measured centre, were 2.01 eV too high (62%). Against 46 measured levels of main-group defects in bulk crystals, placed in the middle of such stacks' channels, HSE06 gave a value for 43, and was 0.13 eV off on average (7% of the gap). That missed our marks, but beat predicting no change between like cases. Against 24 measured levels of transition metals placed likewise, HSE06 was 0.18 eV off on average (13% of the gap). That passed our check. Against 9 measured levels in insulators, which are less surely assigned, HSE06 gave a value for 7, and was 0.54 eV off on average (8% of the insulator's calculated gap), mostly too low. That missed our marks, but beat predicting no change between like cases. Against 36 measured valence offsets at insulators, HSE06 was 0.73 eV off on average (36% of their size), mostly too low. That missed our marks, but beat predicting no change between like cases. HSE06's isotropic hyperfine couplings were a median of 22% from 9 measured ones. That missed our marks, but beat predicting no change between like cases. On SiO₂ on squeezed Si(001): The disorder of so small a cell leaves a built-in field of about 0.5 V/nm in the film, in HSE06, which shifts its levels with depth."}, {"for": ["0%: a dangling bond on Si, backed by three Si (a centre of the Pb family), 0.9 Å into the Si from interface 1, Si(001) under SiO₂ (at H106), from the valence edge of Si"], "about": "Plane-wave PAW DFT, with waves that fade out about a cutoff of 510 eV and end at 561, the one k-point (¼, ¼, ¼) and 0.01 eV of Gaussian smearing. The meta-GGA r²SCAN and the screened hybrid HSE06 each relaxed all the atoms, at a fixed lattice. Each cell is a periodic stack of 200 to 350 atoms or so, and a charge's images are corrected for in a model of layered dielectrics. Each charge has the lowest form that a search found near that site with the charge kept at the defect. Where a level lies outside the stack's gap, one of its charges is only metastable, and may lie several eV over a form that gives its carrier to the bands. A layer's band edges are calculated apart, in the same functional on a k-mesh, and lined up by the potential at its inner atoms. They are the bulk material's, and lack a thin layer's confinement, though a monolayer's are those of the lone sheet. A crystal's have r²SCAN's shift from spin–orbit coupling, which nothing else has, and a glass's lie in the tails of its bands. Against 10 measured levels of dangling bonds at Si and SiC under SiO₂, HSE06 was 0.58 eV off on average (28% of the gap). That failed our check, as it did no better between like cases than predicting no change. On Si its +1/0 levels were on average 0.31 eV too low (28%), and its 0/−1 levels 0.13 eV too high (12%). On SiC those of a C adatom over a second-layer C, which may not be the measured centre, were 2.01 eV too high (62%). Against 46 measured levels of main-group defects in bulk crystals, placed in the middle of such stacks' channels, HSE06 gave a value for 43, and was 0.13 eV off on average (7% of the gap). That missed our marks, but beat predicting no change between like cases. Against 24 measured levels of transition metals placed likewise, HSE06 was 0.18 eV off on average (13% of the gap). That passed our check. Against 9 measured levels in insulators, which are less surely assigned, HSE06 gave a value for 7, and was 0.54 eV off on average (8% of the insulator's calculated gap), mostly too low. That missed our marks, but beat predicting no change between like cases. Against 36 measured valence offsets at insulators, HSE06 was 0.73 eV off on average (36% of their size), mostly too low. That missed our marks, but beat predicting no change between like cases. HSE06's isotropic hyperfine couplings were a median of 22% from 9 measured ones. That missed our marks, but beat predicting no change between like cases. On SiO₂ on Si(001) (model 3): The disorder of so small a cell leaves a built-in field of about 0.5 V/nm in the film, in HSE06, which shifts its levels with depth."}, {"for": ["+1.5%: a dangling bond on Si, backed by three Si (a centre of the Pb family), 0.9 Å into the Si from interface 1, stretched Si(001) under SiO₂ (at H106), from the valence edge of Si"], "about": "Plane-wave PAW DFT, with waves that fade out about a cutoff of 510 eV and end at 561, the one k-point (¼, ¼, ¼) and 0.01 eV of Gaussian smearing. The meta-GGA r²SCAN and the screened hybrid HSE06 each relaxed all the atoms, at a fixed lattice. Each cell is a periodic stack of 200 to 350 atoms or so, and a charge's images are corrected for in a model of layered dielectrics. Each charge has the lowest form that a search found near that site with the charge kept at the defect. Where a level lies outside the stack's gap, one of its charges is only metastable, and may lie several eV over a form that gives its carrier to the bands. A layer's band edges are calculated apart, in the same functional on a k-mesh, and lined up by the potential at its inner atoms. They are the bulk material's, and lack a thin layer's confinement, though a monolayer's are those of the lone sheet. A crystal's have r²SCAN's shift from spin–orbit coupling, which nothing else has, and a glass's lie in the tails of its bands. Against 10 measured levels of dangling bonds at Si and SiC under SiO₂, HSE06 was 0.58 eV off on average (28% of the gap). That failed our check, as it did no better between like cases than predicting no change. On Si its +1/0 levels were on average 0.31 eV too low (28%), and its 0/−1 levels 0.13 eV too high (12%). On SiC those of a C adatom over a second-layer C, which may not be the measured centre, were 2.01 eV too high (62%). Against 46 measured levels of main-group defects in bulk crystals, placed in the middle of such stacks' channels, HSE06 gave a value for 43, and was 0.13 eV off on average (7% of the gap). That missed our marks, but beat predicting no change between like cases. Against 24 measured levels of transition metals placed likewise, HSE06 was 0.18 eV off on average (13% of the gap). That passed our check. Against 9 measured levels in insulators, which are less surely assigned, HSE06 gave a value for 7, and was 0.54 eV off on average (8% of the insulator's calculated gap), mostly too low. That missed our marks, but beat predicting no change between like cases. Against 36 measured valence offsets at insulators, HSE06 was 0.73 eV off on average (36% of their size), mostly too low. That missed our marks, but beat predicting no change between like cases. HSE06's isotropic hyperfine couplings were a median of 22% from 9 measured ones. That missed our marks, but beat predicting no change between like cases. On SiO₂ on stretched Si(001): The disorder of so small a cell leaves a built-in field of about 0.5 V/nm in the film, in HSE06, which shifts its levels with depth."}], "members": [{"member": "-1.5%: a dangling bond on Si, backed by three Si (a centre of the Pb family), 0.9 Å into the Si from interface 1, squeezed Si(001) under SiO₂ (at H106), from the valence edge of Si", "HSE06": 1.24, "HISS": 1.24}, {"member": "0%: a dangling bond on Si, backed by three Si (a centre of the Pb family), 0.9 Å into the Si from interface 1, Si(001) under SiO₂ (at H106), from the valence edge of Si", "HSE06": 1.18, "HISS": 1.16, "r²SCAN": 1.26}, {"member": "+1.5%: a dangling bond on Si, backed by three Si (a centre of the Pb family), 0.9 Å into the Si from interface 1, stretched Si(001) under SiO₂ (at H106), from the valence edge of Si", "HSE06": 1.29, "HISS": 1.27, "r²SCAN": 1.42}], "agreement": {"margin": 0.05, "all methods": {"on_each_member's_sign": {"agree": 3, "disagree": 0}, "on_each_pair's_order": {"agree": 2, "disagree": 0, "too_close_to_tell": 1}}, "HISS against HSE06": {"on_each_member's_sign": {"agree": 3, "disagree": 0}, "on_each_pair's_order": {"agree": 2, "disagree": 0, "too_close_to_tell": 1}, "mean_difference": -0.0133, "mean_absolute_difference_as_percent_of_the_mean_size": 1.1, "mean_absolute_difference_in_changes_between_members_as_percent_of_their_mean_size": 18.2}, "r²SCAN against HSE06": {"on_each_member's_sign": {"agree": 2, "disagree": 0}, "on_each_pair's_order": {"agree": 1, "disagree": 0}, "mean_difference": 0.105, "mean_absolute_difference_as_percent_of_the_mean_size": 8.5, "mean_absolute_difference_in_changes_between_members_as_percent_of_their_mean_size": 45.5}}}, {"quantity": "the formation energy of charge 0, in eV, from the site with its H, with atoms exchanged with their elements", "methods_and_checks": [{"for": ["-1.5%: a dangling bond on Si, backed by three Si (a centre of the Pb family), 0.9 Å into the Si from interface 1, squeezed Si(001) under SiO₂ (at H106), from the valence edge of Si"], "about": "Plane-wave PAW DFT, with waves that fade out about a cutoff of 510 eV and end at 561, the one k-point (¼, ¼, ¼) and 0.01 eV of Gaussian smearing. The meta-GGA r²SCAN and the screened hybrid HSE06 each relaxed all the atoms, at a fixed lattice. Each cell is a periodic stack of 200 to 350 atoms or so, and a charge's images are corrected for in a model of layered dielectrics. Each charge has the lowest form that a search found near that site with the charge kept at the defect. Where a level lies outside the stack's gap, one of its charges is only metastable, and may lie several eV over a form that gives its carrier to the bands. A layer's band edges are calculated apart, in the same functional on a k-mesh, and lined up by the potential at its inner atoms. They are the bulk material's, and lack a thin layer's confinement, though a monolayer's are those of the lone sheet. A crystal's have r²SCAN's shift from spin–orbit coupling, which nothing else has, and a glass's lie in the tails of its bands. Against 10 measured levels of dangling bonds at Si and SiC under SiO₂, HSE06 was 0.58 eV off on average (28% of the gap). That failed our check, as it did no better between like cases than predicting no change. On Si its +1/0 levels were on average 0.31 eV too low (28%), and its 0/−1 levels 0.13 eV too high (12%). On SiC those of a C adatom over a second-layer C, which may not be the measured centre, were 2.01 eV too high (62%). Against 46 measured levels of main-group defects in bulk crystals, placed in the middle of such stacks' channels, HSE06 gave a value for 43, and was 0.13 eV off on average (7% of the gap). That missed our marks, but beat predicting no change between like cases. Against 24 measured levels of transition metals placed likewise, HSE06 was 0.18 eV off on average (13% of the gap). That passed our check. Against 9 measured levels in insulators, which are less surely assigned, HSE06 gave a value for 7, and was 0.54 eV off on average (8% of the insulator's calculated gap), mostly too low. That missed our marks, but beat predicting no change between like cases. Against 36 measured valence offsets at insulators, HSE06 was 0.73 eV off on average (36% of their size), mostly too low. That missed our marks, but beat predicting no change between like cases. HSE06's isotropic hyperfine couplings were a median of 22% from 9 measured ones. That missed our marks, but beat predicting no change between like cases. On SiO₂ on squeezed Si(001): The disorder of so small a cell leaves a built-in field of about 0.5 V/nm in the film, in HSE06, which shifts its levels with depth."}, {"for": ["0%: a dangling bond on Si, backed by three Si (a centre of the Pb family), 0.9 Å into the Si from interface 1, Si(001) under SiO₂ (at H106), from the valence edge of Si"], "about": "Plane-wave PAW DFT, with waves that fade out about a cutoff of 510 eV and end at 561, the one k-point (¼, ¼, ¼) and 0.01 eV of Gaussian smearing. The meta-GGA r²SCAN and the screened hybrid HSE06 each relaxed all the atoms, at a fixed lattice. Each cell is a periodic stack of 200 to 350 atoms or so, and a charge's images are corrected for in a model of layered dielectrics. Each charge has the lowest form that a search found near that site with the charge kept at the defect. Where a level lies outside the stack's gap, one of its charges is only metastable, and may lie several eV over a form that gives its carrier to the bands. A layer's band edges are calculated apart, in the same functional on a k-mesh, and lined up by the potential at its inner atoms. They are the bulk material's, and lack a thin layer's confinement, though a monolayer's are those of the lone sheet. A crystal's have r²SCAN's shift from spin–orbit coupling, which nothing else has, and a glass's lie in the tails of its bands. Against 10 measured levels of dangling bonds at Si and SiC under SiO₂, HSE06 was 0.58 eV off on average (28% of the gap). That failed our check, as it did no better between like cases than predicting no change. On Si its +1/0 levels were on average 0.31 eV too low (28%), and its 0/−1 levels 0.13 eV too high (12%). On SiC those of a C adatom over a second-layer C, which may not be the measured centre, were 2.01 eV too high (62%). Against 46 measured levels of main-group defects in bulk crystals, placed in the middle of such stacks' channels, HSE06 gave a value for 43, and was 0.13 eV off on average (7% of the gap). That missed our marks, but beat predicting no change between like cases. Against 24 measured levels of transition metals placed likewise, HSE06 was 0.18 eV off on average (13% of the gap). That passed our check. Against 9 measured levels in insulators, which are less surely assigned, HSE06 gave a value for 7, and was 0.54 eV off on average (8% of the insulator's calculated gap), mostly too low. That missed our marks, but beat predicting no change between like cases. Against 36 measured valence offsets at insulators, HSE06 was 0.73 eV off on average (36% of their size), mostly too low. That missed our marks, but beat predicting no change between like cases. HSE06's isotropic hyperfine couplings were a median of 22% from 9 measured ones. That missed our marks, but beat predicting no change between like cases. On SiO₂ on Si(001) (model 3): The disorder of so small a cell leaves a built-in field of about 0.5 V/nm in the film, in HSE06, which shifts its levels with depth."}, {"for": ["+1.5%: a dangling bond on Si, backed by three Si (a centre of the Pb family), 0.9 Å into the Si from interface 1, stretched Si(001) under SiO₂ (at H106), from the valence edge of Si"], "about": "Plane-wave PAW DFT, with waves that fade out about a cutoff of 510 eV and end at 561, the one k-point (¼, ¼, ¼) and 0.01 eV of Gaussian smearing. The meta-GGA r²SCAN and the screened hybrid HSE06 each relaxed all the atoms, at a fixed lattice. Each cell is a periodic stack of 200 to 350 atoms or so, and a charge's images are corrected for in a model of layered dielectrics. Each charge has the lowest form that a search found near that site with the charge kept at the defect. Where a level lies outside the stack's gap, one of its charges is only metastable, and may lie several eV over a form that gives its carrier to the bands. A layer's band edges are calculated apart, in the same functional on a k-mesh, and lined up by the potential at its inner atoms. They are the bulk material's, and lack a thin layer's confinement, though a monolayer's are those of the lone sheet. A crystal's have r²SCAN's shift from spin–orbit coupling, which nothing else has, and a glass's lie in the tails of its bands. Against 10 measured levels of dangling bonds at Si and SiC under SiO₂, HSE06 was 0.58 eV off on average (28% of the gap). That failed our check, as it did no better between like cases than predicting no change. On Si its +1/0 levels were on average 0.31 eV too low (28%), and its 0/−1 levels 0.13 eV too high (12%). On SiC those of a C adatom over a second-layer C, which may not be the measured centre, were 2.01 eV too high (62%). Against 46 measured levels of main-group defects in bulk crystals, placed in the middle of such stacks' channels, HSE06 gave a value for 43, and was 0.13 eV off on average (7% of the gap). That missed our marks, but beat predicting no change between like cases. Against 24 measured levels of transition metals placed likewise, HSE06 was 0.18 eV off on average (13% of the gap). That passed our check. Against 9 measured levels in insulators, which are less surely assigned, HSE06 gave a value for 7, and was 0.54 eV off on average (8% of the insulator's calculated gap), mostly too low. That missed our marks, but beat predicting no change between like cases. Against 36 measured valence offsets at insulators, HSE06 was 0.73 eV off on average (36% of their size), mostly too low. That missed our marks, but beat predicting no change between like cases. HSE06's isotropic hyperfine couplings were a median of 22% from 9 measured ones. That missed our marks, but beat predicting no change between like cases. On SiO₂ on stretched Si(001): The disorder of so small a cell leaves a built-in field of about 0.5 V/nm in the film, in HSE06, which shifts its levels with depth."}], "members": [{"member": "-1.5%: a dangling bond on Si, backed by three Si (a centre of the Pb family), 0.9 Å into the Si from interface 1, squeezed Si(001) under SiO₂ (at H106), from the valence edge of Si", "HSE06": 1.15, "HISS": 1.22, "r²SCAN": 1.09}, {"member": "0%: a dangling bond on Si, backed by three Si (a centre of the Pb family), 0.9 Å into the Si from interface 1, Si(001) under SiO₂ (at H106), from the valence edge of Si", "HSE06": 1.17, "HISS": 1.24, "r²SCAN": 1.11}, {"member": "+1.5%: a dangling bond on Si, backed by three Si (a centre of the Pb family), 0.9 Å into the Si from interface 1, stretched Si(001) under SiO₂ (at H106), from the valence edge of Si", "HSE06": 1.19, "HISS": 1.25, "r²SCAN": 1.12}], "agreement": {"margin": 0.05, "all methods": {"on_each_member's_sign": {"agree": 3, "disagree": 0}, "on_each_pair's_order": {"agree": 0, "disagree": 0, "too_close_to_tell": 3}}, "HISS against HSE06": {"on_each_member's_sign": {"agree": 3, "disagree": 0}, "on_each_pair's_order": {"agree": 0, "disagree": 0, "too_close_to_tell": 3}, "mean_difference": 0.0667, "mean_absolute_difference_as_percent_of_the_mean_size": 5.7, "mean_absolute_difference_in_changes_between_members_as_percent_of_their_mean_size": null}, "r²SCAN against HSE06": {"on_each_member's_sign": {"agree": 3, "disagree": 0}, "on_each_pair's_order": {"agree": 0, "disagree": 0, "too_close_to_tell": 3}, "mean_difference": -0.0633, "mean_absolute_difference_as_percent_of_the_mean_size": 5.4, "mean_absolute_difference_in_changes_between_members_as_percent_of_their_mean_size": null}}}, {"quantity": "the formation energy of charge −1, in eV, from the site with its H, with atoms exchanged with their elements and the Fermi level at the valence edge that each member names", "methods_and_checks": [{"for": ["-1.5%: a dangling bond on Si, backed by three Si (a centre of the Pb family), 0.9 Å into the Si from interface 1, squeezed Si(001) under SiO₂ (at H106), from the valence edge of Si"], "about": "Plane-wave PAW DFT, with waves that fade out about a cutoff of 510 eV and end at 561, the one k-point (¼, ¼, ¼) and 0.01 eV of Gaussian smearing. The meta-GGA r²SCAN and the screened hybrid HSE06 each relaxed all the atoms, at a fixed lattice. Each cell is a periodic stack of 200 to 350 atoms or so, and a charge's images are corrected for in a model of layered dielectrics. Each charge has the lowest form that a search found near that site with the charge kept at the defect. Where a level lies outside the stack's gap, one of its charges is only metastable, and may lie several eV over a form that gives its carrier to the bands. A layer's band edges are calculated apart, in the same functional on a k-mesh, and lined up by the potential at its inner atoms. They are the bulk material's, and lack a thin layer's confinement, though a monolayer's are those of the lone sheet. A crystal's have r²SCAN's shift from spin–orbit coupling, which nothing else has, and a glass's lie in the tails of its bands. Against 10 measured levels of dangling bonds at Si and SiC under SiO₂, HSE06 was 0.58 eV off on average (28% of the gap). That failed our check, as it did no better between like cases than predicting no change. On Si its +1/0 levels were on average 0.31 eV too low (28%), and its 0/−1 levels 0.13 eV too high (12%). On SiC those of a C adatom over a second-layer C, which may not be the measured centre, were 2.01 eV too high (62%). Against 46 measured levels of main-group defects in bulk crystals, placed in the middle of such stacks' channels, HSE06 gave a value for 43, and was 0.13 eV off on average (7% of the gap). That missed our marks, but beat predicting no change between like cases. Against 24 measured levels of transition metals placed likewise, HSE06 was 0.18 eV off on average (13% of the gap). That passed our check. Against 9 measured levels in insulators, which are less surely assigned, HSE06 gave a value for 7, and was 0.54 eV off on average (8% of the insulator's calculated gap), mostly too low. That missed our marks, but beat predicting no change between like cases. Against 36 measured valence offsets at insulators, HSE06 was 0.73 eV off on average (36% of their size), mostly too low. That missed our marks, but beat predicting no change between like cases. HSE06's isotropic hyperfine couplings were a median of 22% from 9 measured ones. That missed our marks, but beat predicting no change between like cases. On SiO₂ on squeezed Si(001): The disorder of so small a cell leaves a built-in field of about 0.5 V/nm in the film, in HSE06, which shifts its levels with depth."}, {"for": ["0%: a dangling bond on Si, backed by three Si (a centre of the Pb family), 0.9 Å into the Si from interface 1, Si(001) under SiO₂ (at H106), from the valence edge of Si"], "about": "Plane-wave PAW DFT, with waves that fade out about a cutoff of 510 eV and end at 561, the one k-point (¼, ¼, ¼) and 0.01 eV of Gaussian smearing. The meta-GGA r²SCAN and the screened hybrid HSE06 each relaxed all the atoms, at a fixed lattice. Each cell is a periodic stack of 200 to 350 atoms or so, and a charge's images are corrected for in a model of layered dielectrics. Each charge has the lowest form that a search found near that site with the charge kept at the defect. Where a level lies outside the stack's gap, one of its charges is only metastable, and may lie several eV over a form that gives its carrier to the bands. A layer's band edges are calculated apart, in the same functional on a k-mesh, and lined up by the potential at its inner atoms. They are the bulk material's, and lack a thin layer's confinement, though a monolayer's are those of the lone sheet. A crystal's have r²SCAN's shift from spin–orbit coupling, which nothing else has, and a glass's lie in the tails of its bands. Against 10 measured levels of dangling bonds at Si and SiC under SiO₂, HSE06 was 0.58 eV off on average (28% of the gap). That failed our check, as it did no better between like cases than predicting no change. On Si its +1/0 levels were on average 0.31 eV too low (28%), and its 0/−1 levels 0.13 eV too high (12%). On SiC those of a C adatom over a second-layer C, which may not be the measured centre, were 2.01 eV too high (62%). Against 46 measured levels of main-group defects in bulk crystals, placed in the middle of such stacks' channels, HSE06 gave a value for 43, and was 0.13 eV off on average (7% of the gap). That missed our marks, but beat predicting no change between like cases. Against 24 measured levels of transition metals placed likewise, HSE06 was 0.18 eV off on average (13% of the gap). That passed our check. Against 9 measured levels in insulators, which are less surely assigned, HSE06 gave a value for 7, and was 0.54 eV off on average (8% of the insulator's calculated gap), mostly too low. That missed our marks, but beat predicting no change between like cases. Against 36 measured valence offsets at insulators, HSE06 was 0.73 eV off on average (36% of their size), mostly too low. That missed our marks, but beat predicting no change between like cases. HSE06's isotropic hyperfine couplings were a median of 22% from 9 measured ones. That missed our marks, but beat predicting no change between like cases. On SiO₂ on Si(001) (model 3): The disorder of so small a cell leaves a built-in field of about 0.5 V/nm in the film, in HSE06, which shifts its levels with depth."}, {"for": ["+1.5%: a dangling bond on Si, backed by three Si (a centre of the Pb family), 0.9 Å into the Si from interface 1, stretched Si(001) under SiO₂ (at H106), from the valence edge of Si"], "about": "Plane-wave PAW DFT, with waves that fade out about a cutoff of 510 eV and end at 561, the one k-point (¼, ¼, ¼) and 0.01 eV of Gaussian smearing. The meta-GGA r²SCAN and the screened hybrid HSE06 each relaxed all the atoms, at a fixed lattice. Each cell is a periodic stack of 200 to 350 atoms or so, and a charge's images are corrected for in a model of layered dielectrics. Each charge has the lowest form that a search found near that site with the charge kept at the defect. Where a level lies outside the stack's gap, one of its charges is only metastable, and may lie several eV over a form that gives its carrier to the bands. A layer's band edges are calculated apart, in the same functional on a k-mesh, and lined up by the potential at its inner atoms. They are the bulk material's, and lack a thin layer's confinement, though a monolayer's are those of the lone sheet. A crystal's have r²SCAN's shift from spin–orbit coupling, which nothing else has, and a glass's lie in the tails of its bands. Against 10 measured levels of dangling bonds at Si and SiC under SiO₂, HSE06 was 0.58 eV off on average (28% of the gap). That failed our check, as it did no better between like cases than predicting no change. On Si its +1/0 levels were on average 0.31 eV too low (28%), and its 0/−1 levels 0.13 eV too high (12%). On SiC those of a C adatom over a second-layer C, which may not be the measured centre, were 2.01 eV too high (62%). Against 46 measured levels of main-group defects in bulk crystals, placed in the middle of such stacks' channels, HSE06 gave a value for 43, and was 0.13 eV off on average (7% of the gap). That missed our marks, but beat predicting no change between like cases. Against 24 measured levels of transition metals placed likewise, HSE06 was 0.18 eV off on average (13% of the gap). That passed our check. Against 9 measured levels in insulators, which are less surely assigned, HSE06 gave a value for 7, and was 0.54 eV off on average (8% of the insulator's calculated gap), mostly too low. That missed our marks, but beat predicting no change between like cases. Against 36 measured valence offsets at insulators, HSE06 was 0.73 eV off on average (36% of their size), mostly too low. That missed our marks, but beat predicting no change between like cases. HSE06's isotropic hyperfine couplings were a median of 22% from 9 measured ones. That missed our marks, but beat predicting no change between like cases. On SiO₂ on stretched Si(001): The disorder of so small a cell leaves a built-in field of about 0.5 V/nm in the film, in HSE06, which shifts its levels with depth."}], "members": [{"member": "-1.5%: a dangling bond on Si, backed by three Si (a centre of the Pb family), 0.9 Å into the Si from interface 1, squeezed Si(001) under SiO₂ (at H106), from the valence edge of Si", "HSE06": 1.87, "HISS": 2.28, "r²SCAN": 1.55}, {"member": "0%: a dangling bond on Si, backed by three Si (a centre of the Pb family), 0.9 Å into the Si from interface 1, Si(001) under SiO₂ (at H106), from the valence edge of Si", "HSE06": 2.02, "HISS": 2.43, "r²SCAN": 1.7}, {"member": "+1.5%: a dangling bond on Si, backed by three Si (a centre of the Pb family), 0.9 Å into the Si from interface 1, stretched Si(001) under SiO₂ (at H106), from the valence edge of Si", "HSE06": 1.98, "HISS": 2.38, "r²SCAN": 1.66}], "agreement": {"margin": 0.05, "all methods": {"on_each_member's_sign": {"agree": 3, "disagree": 0}, "on_each_pair's_order": {"agree": 2, "disagree": 0, "too_close_to_tell": 1}}, "HISS against HSE06": {"on_each_member's_sign": {"agree": 3, "disagree": 0}, "on_each_pair's_order": {"agree": 2, "disagree": 0, "too_close_to_tell": 1}, "mean_difference": 0.407, "mean_absolute_difference_as_percent_of_the_mean_size": 20.8, "mean_absolute_difference_in_changes_between_members_as_percent_of_their_mean_size": 6.7}, "r²SCAN against HSE06": {"on_each_member's_sign": {"agree": 3, "disagree": 0}, "on_each_pair's_order": {"agree": 2, "disagree": 0, "too_close_to_tell": 1}, "mean_difference": -0.32, "mean_absolute_difference_as_percent_of_the_mean_size": 16.4, "mean_absolute_difference_in_changes_between_members_as_percent_of_their_mean_size": 0.0}}}]}